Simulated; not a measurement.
{"formula": "MgPtSi", "space_group": "Pnma", "property": "surface energy and work function", "of": {"face": "(0 0 1)", "termination": "Mg, with Si at 0.46 Å beneath it as cut"}, "method": {"name": "r²SCAN on a slab", "program": "dft", "known_error": "In our r²SCAN tests, work functions were 0.2 eV too low on average and up to 0.7 (37 faces of 16 crystals), and five elements' mean surface energies within 21% of measurement; compounds' are untested."}, "notes": ["The surface stress is rough: in our test on one face of a metal, it went from 0.8 to 1.9 N/m with the mesh and the thickness.", "The cut breaks 22.5 Mg–Pt (2.98 Å), 15.0 Mg–Si (2.80 Å) and 7.5 Pt–Si (2.41 Å) bonds per nm², besides 7.5 Mg–Mg (3.40 Å) contacts, for the two new faces together.", "The slab is bare and stoichiometric. A learned potential (PET-OMat) chose its cut and starting positions, from which r²SCAN relaxed it. A reconstruction may have been missed, and no other thickness was tried.", "The values leave out spin–orbit coupling."], "structure": {"cell": {"a": 6.526, "b": 4.087, "c": 7.199}, "sites": [["Mg", "4c", 0.0067, 0.25, 0.1824], ["Pt", "4c", 0.1755, 0.25, 0.5665], ["Si", "4c", 0.2988, 0.25, 0.8819]], "relaxed_in": "r²SCAN", "starting_structure": "a calculated one from the Materials Cloud three-dimensional crystals database, as copied in the data set Massive Atomic Diversity", "slab": {"atoms": 24, "thickness_A": 14.4, "surface_cell": {"a": 4.09, "b": 6.53, "gamma": 90.0}}}, "values": {"surface_energy_J_per_m2": 1.38, "work_function_eV": 3.62, "tensile_surface_stress_averaged_over_directions_N_per_m": 0.9, "outer_atoms_move_out_from_slab_middle_A": {"Mg": -0.19}}, "ground_state": {"method": "r²SCAN", "program": "dft", "energy_above_hull_meV_per_atom": 2, "magnetic_order": "none"}, "run_times": {"this_property": ["The learned potential PET-OMat, first guess at the structure, which DFT may not use (12 atoms): 10 s on 4 vCPUs (AMD EPYC).", "The learned potential PET-OMat, screening and relaxations of candidate slabs, 3 runs (at most 112 atoms): from 65 s (1 face) to 4.7 min (14 faces) on 16 vCPUs (AMD EPYC), summing to 6.9 min.", "r²SCAN relaxation in a fixed cell, 4 runs (cell with vacuum, 5 steps): from 26 s (24 atoms, 54 k-points) to 54 s (48 atoms, 30 k-points) on 16 vCPUs (AMD EPYC), summing to 2.5 min.", "r²SCAN single point, 8 runs: from 16 s (12 atoms, 1,260 k-points) to 67 s (48 atoms, 56 k-points, cell with vacuum) on 16 vCPUs (AMD EPYC), summing to 4.7 min.", "Together these used 3.8 vCPU-hours.", "These runs were for 4 cuts of its faces together."]}}